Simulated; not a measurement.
{"formula": "Bi3(TeO6)(BO3)", "space_group": "P6_3", "property": "spin–orbit splittings at the band edges", "method": {"name": "r²SCAN with spin–orbit coupling", "program": "dft", "known_error": "In our tests on 11 semiconductors with no atom heavier than tellurium, r²SCAN's split-off energies were typically 5% under the measured ones (in Carrier and Wei, arXiv:cond-mat/0403409), while its gaps are usually too narrow, and its spin splittings have had only one test against measurement (Sakano et al., arXiv:1205.3005)."}, "notes": ["The bands, and so the gap, were made self-consistent with spin–orbit coupling, with no atom moved.", "Coordinates of k are in the reciprocal axes of the conventional cell.", "The remaining notes are on the crystal's structure and ground state.", "With spin–orbit coupling a gap in r²SCAN is usually too narrow, so it needn't be nearer the real one than the gap without."], "values": {"r²SCAN_gap_without_the_coupling_eV": 3.33, "r²SCAN_gap_with_the_coupling_eV": 2.88, "valence_top_at": "near k = (0, 0, 0.17)", "conduction_bottom_at": "near k = (0, 0, 0.42)", "valence_spin_splitting_meV": 11, "conduction_spin_splitting_meV": 160, "conduction_spin_splitting_coefficient_α_eV_Å": 0.96}, "structure": {"cell": {"a": 8.798, "c": 5.87}, "sites": [["Bi", "6c", 0.0491, 0.3466, 0], ["B", "2a", 0, 0, 0.1851], ["Te", "2b", "1/3", "2/3", 0.5275], ["O", "6c", 0.079, 0.1799, 0.6798], ["O", "6c", 0.1249, 0.5842, 0.7161], ["O", "6c", 0.2141, 0.7538, 0.3395]], "relaxed_in": "r²SCAN", "starting_structure": "a measured one from the Crystallography Open Database"}, "ground_state": {"method": "r²SCAN", "program": "dft", "energy_above_hull_meV_per_atom": 0, "magnetic_order": "none"}, "notes_on_the_results": {"notes": ["Without the coupling, neither edge is a threefold level that lies clear of the other bands, so no split-off energy is given.", "Spins at the valence edge: the band's two branches lie 11 meV apart. The edge lies 0.178 Å⁻¹ from Γ, where time reversal makes them meet, and 167 meV higher than the band there. That is more than the splitting, so the edge has been moved by something else, and no linear coefficient describes it.", "Spins at the conduction edge: the band's two branches lie 157 meV apart. The edge lies 0.089 Å⁻¹ from A, where time reversal makes them meet, and 48 meV lower than the band there. Near A they part by 2αk, with a linear coefficient α of 0.96 eV Å along [0 0 1] and next to nothing across it. The spins keep mostly to one axis, along [0 0 1]. Their component along it makes up 100% of their squared length, with each direction of k weighted by its splitting squared. Rashba's pattern makes up 0% of the spins' squared length, with the same weights.", "The remaining notes are on the crystal's structure and ground state.", "Without spin–orbit coupling, a wide gap in r²SCAN of an oxide of Bi is typically within about 10% of the measured edge of absorption."]}, "run_times": {"this_property": ["r²SCAN+SOC single point with band energies (28 atoms, 36 k-points, with a search for the band edges over many further k-points): 79 s on 16 vCPUs (AMD EPYC)."]}}